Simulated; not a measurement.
{"formula": "Ba2Cd2As2O", "space_group": "P6_3/mmc", "property": "Bader charges", "method": {"name": "r²SCAN+rVV10, with Bader's analysis of the density", "program": "our DFT code", "known_error": "In our tests on over 100 crystals, our DFT code's and VASP's mean charges of an element differed by 0.01 e in the median, and by about 0.3 e at most, in perchlorates, where our DFT code's match a calculation with all the electrons."}, "notes": ["Sites are numbered by element in the order of the structure's list, and are given only where an element's atoms differ by 0.05 e or more.", "A Bader charge is not an oxidation state: in a salt it's usually smaller, and in an alloy it also counts how the atoms share the space.", "Our own script averages the atoms' charges, and gives any maximum of the density on a bond between two like atoms of a non-metal or metalloid to those atoms.", "The remaining notes are on the crystal's structure and ground state.", "The gap of an oxide of Zn, Cd, In or tetravalent Sn in r²SCAN+rVV10 is often half the real one."], "values": {"mean_charges_e": {"Ba": 1.4, "Cd": 0.5, "As": -1.22, "O": -1.35}, "charges_of_unlike_sites_e": {"Ba1": 1.34, "Ba2": 1.46}, "mean_basin_volumes_Å3": {"Ba": 26.8, "Cd": 21.0, "As": 33.6, "O": 15.3}}, "structure": {"cell": {"a": 4.52, "c": 20.151}, "sites": [["Ba", "2a", 0, 0, 0], ["Ba", "2b", 0, 0, 0.25], ["Cd", "4f", "1/3", "2/3", 0.1367], ["As", "4f", "1/3", "2/3", 0.6035], ["O", "2c", "1/3", "2/3", 0.25]], "relaxed_in": "r²SCAN+rVV10", "starting_structure": "a calculated one from the Open Quantum Materials Database"}, "ground_state": {"method": "r²SCAN+rVV10", "program": "our DFT code", "energy_above_hull_meV_per_atom": 0, "magnetic_order": "none"}, "run_times": {"this_property": ["Our DFT code, r²SCAN+rVV10 single point with Bader charges (14 atoms, 128 k-points): 61 s on 4 vCPUs (Intel Xeon)."]}}